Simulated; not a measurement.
{"formula": "K2WO3S", "space_group": "C2/m", "property": "Bader charges", "method": {"name": "r²SCAN, with Bader's analysis of the density", "program": "our DFT code", "known_error": "In our tests on over 100 crystals, our DFT code's and VASP's mean charges of an element differed by 0.01 e in the median, and by about 0.3 e at most, in perchlorates, where our DFT code's match a calculation with all the electrons."}, "notes": ["A Bader charge is not an oxidation state: in a salt it's usually smaller, and in an alloy it also counts how the atoms share the space.", "Our own script averages the atoms' charges, and gives any maximum of the density on a bond between two like atoms of a non-metal or metalloid to those atoms.", "The values leave out spin–orbit coupling.", "The remaining notes are on the crystal's structure and ground state.", "In a wide-gap oxide of Ti, V, Nb, Ta, Mo or W, the gap in r²SCAN is typically 0 to 15% below the measured edge of absorption, by our tests."], "values": {"mean_charges_e": {"K": 0.87, "W": 2.66, "O": -1.11, "S": -1.06}, "mean_basin_volumes_Å3": {"K": 20.0, "W": 12.5, "O": 18.7, "S": 35.2}}, "structure": {"cell": {"a": 12.967, "b": 6.164, "c": 7.638, "beta": 109.44}, "sites": [["K", "4i", 0.0091, 0, 0.2977], ["K", "4i", 0.328, 0, 0.7652], ["W", "4i", 0.3492, 0, 0.2888], ["O", "4i", 0.4494, 0, 0.1795], ["O", "8j", 0.1347, 0.2656, 0.5706], ["S", "4i", 0.1799, 0, 0.0797]], "relaxed_in": "r²SCAN", "starting_structure": "a calculated one from the Materials Cloud three-dimensional crystals database, as copied in the data set Massive Atomic Diversity"}, "ground_state": {"method": "r²SCAN", "program": "our DFT code", "energy_above_hull_meV_per_atom": 0, "magnetic_order": "none"}, "run_times": {"this_property": ["Our DFT code, r²SCAN single point with Bader charges (14 atoms, 135 k-points): 23 s on 4 vCPUs (AMD EPYC)."]}}